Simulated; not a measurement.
{"what": "The passage of one Li atom through monolayer 1H-MoS₂ with a vacancy of one Mo and three of its S neighbours (cut from the upper face).", "series": ["Metals through monolayer 1H-MoS₂ with a vacancy of one Mo and three of its S neighbours (cut from the upper face) (the metal changes)", "Li through openings in monolayer 1H-MoS₂ (the opening changes)"], "method": "Plane-wave PAW DFT in our DFT code, with a smooth cutoff about 450 eV, Gaussian smearing of 0.01 eV, a dipole correction and a search for lower electronic states at each minimum and top. Structures, and every value that names no other method, are from r²SCAN+rVV10 on Γ alone, at its own lattice constant. The values of HSE06+rVV10, rev-vdW-DF2, RPBE are single points at those structures, and not their own minima or saddles. HSE06's rVV10 has our DFT code's own fitted damping. RPBE has no dispersion. Each value under energies includes the change that r²SCAN+rVV10 gave on a Γ-centred 3×3 k-mesh. The periodic cell is neutral, with one guest, and the sheet free-standing, with no substrate, metal film or field. Energies are static, with no zero-point or thermal terms, and with collinear spin and no spin–orbit coupling.", "search": "The learned potential PET-MAD-S 1.6 proposed the structures: it dropped the atom on up to ten spots of each face (or of one, where they're alike) and put it at 16 random places in the sheet, all within 2.4 Å of the defect's middle, and relaxed 7 ways through, of which 2 had their minima relaxed in DFT. The minima and tops given here were then relaxed in r²SCAN+rVV10, with every atom free and the cell fixed, the tops by a climbing elastic band. The atom was also dropped into the widest channel, and straight over the potential's best landing, in r²SCAN+rVV10 itself. The path is the lowest over all those hops, which may be joined through copies by symmetry. Hops that looked far lower than the highest weren't climbed. No path was tried on which the atom stays behind in place of one of the sheet's, so a lower route may exist. The landings and the path were chosen on the coarser k-mesh. In choosing the deepest minimum, three more within 0.15 eV of the lowest were also compared on the finer one.", "lab_check": "The barriers are unchecked, as we found no measured one for a metal's passage through a known opening. Against related measurements, mostly on supported sheets or bulk crystals, r²SCAN+rVV10 missed two of our marks. Taking a top under the free atom's energy plus 0.3 eV as passable, it gave 4 of 5 reported outcomes (3 of them inferred with DFT's help), but not the only one that was blocked, Au at bilayer silica. For K on graphene it gave a binding 46% (0.46 eV) stronger, and a height just over 7% lower, than those on graphite, against marks of 25% and 7%. It met our marks on 6 bond lengths in graphene's holes (1.2% off on average; 4 are EXAFS fits of N-doped carbon powders) and on adatoms' sites and magnetism (5 of 6 right, but not Co's site).", "known_errors": "The search can miss a lower path or minimum. A second one, with other random starts and twice the effort, moved 5 of 58 random cases' barriers by over 0.1 eV: one down by 0.4 eV (53%), and four up by 8 to 14%. Another learned potential led DFT to a barrier over 0.1 eV lower in 2 of 27 (by 4 to 5%), and to such a deeper minimum in 1 of 28 (by 7% of its binding). Cells about twice as large moved 10 barriers by 0.05 eV on average (1.5% of their mean, but 45% of the smallest), and their binding energies by up to 7%, though the cases that depend most on the k-mesh weren't among them. In 4 cases VASP, on the same structures, differed by up to 0.02 eV in the barrier (at most 8%) and up to 0.13 eV in the binding energy (29% of that one).", "definitions": "A minimum counts if the guest has pulled none of the sheet's atoms from its place and lies within 3.2 Å of the defect's axis, or else only where no other was found. A landing is the lowest such one that an atom dropped from that side relaxed into, which can lie within the sheet, or at which the proposed paths stopped at over 2.1 Å from the middle on that side, if the way from there has the same top. A barrier is the path's top over that landing, so it leaves out the energy to get away again afterwards. The binding energy is the free atom's and the empty sheet's, less that of the deepest minimum that counts, which needn't lie on the path. A height is over the sheet's middle plane, as that lies about the atom. The solid metal is bcc Li.", "empty_sheet": {"cell": "Mo26S51", "unstrained_lattice_constant_A": 3.172, "faces_are_alike": false, "widest_straight_channel_radius_to_the_nuclei_A": 1.73, "cell_moment_muB": {"r²SCAN+rVV10": 0.0, "HSE06+rVV10": 0.0, "rev-vdW-DF2": 0.0, "RPBE": 0.0}, "highest_filled_and_lowest_empty_level_from_the_upper_vacuum_eV": {"r²SCAN+rVV10": [-5.88, -4.88], "HSE06+rVV10": [-6.18, -4.74]}, "about": "This is the lowest form that was found from starts near the plain cut. One whose atoms have hopped to other sites could be lower.", "largest_move_as_the_opening_relaxed_A": 2.43, "rebuilt": "Its lowest form that was found, which is used here, has moved one S from a height of -1.6 to 0.8 Å."}, "free_atom_moment_muB": {"r²SCAN+rVV10": 1.0, "HSE06+rVV10": 1.0, "rev-vdW-DF2": 1.0, "RPBE": 1.0}, "outcome": "In r²SCAN+rVV10 the opening holds the atom 0.9 eV more tightly than the perfect sheet does, so getting away costs more than passing.", "energies": {"barrier_from_above_eV": {"r²SCAN+rVV10": 0.27, "HSE06+rVV10": 0.23, "rev-vdW-DF2": 0.2, "RPBE": 0.16}, "barrier_from_below_eV": {"r²SCAN+rVV10": 0.3, "HSE06+rVV10": 0.27, "rev-vdW-DF2": 0.25, "RPBE": 0.2}, "binding_energy_eV": {"r²SCAN+rVV10": 2.83, "HSE06+rVV10": 2.87, "rev-vdW-DF2": 2.68, "RPBE": 2.46}, "top_over_the_free_atom_eV": {"r²SCAN+rVV10": -2.53, "HSE06+rVV10": -2.61, "rev-vdW-DF2": -2.43, "RPBE": -2.25}, "deepest_minimum_over_the_solid_metal_eV": {"r²SCAN+rVV10": -1.2}, "top_over_the_solid_metal_eV": {"r²SCAN+rVV10": -0.91}, "deepest_minimum_over_an_adatom_on_the_perfect_sheet_eV": {"r²SCAN+rVV10": -0.92, "HSE06+rVV10": -0.94, "rev-vdW-DF2": -0.95, "RPBE": -1.05}, "top_over_an_adatom_on_the_perfect_sheet_eV": {"r²SCAN+rVV10": -0.62, "HSE06+rVV10": -0.68, "rev-vdW-DF2": -0.7, "RPBE": -0.84}}, "agreement": {"barrier_from_above": "The 4 functionals span 0.11 eV (41% of r²SCAN+rVV10's value), and agree on the sign.", "binding_energy": "The 4 functionals span 0.41 eV (14% of r²SCAN+rVV10's value), and agree on the sign.", "top_over_the_free_atom": "The 4 functionals span 0.36 eV (14% of r²SCAN+rVV10's value), and agree on the sign."}, "landing_from_above": {"height_A": 2.82, "nearest_neighbours_A": {"S": [2.38, 2.43, 2.44], "Mo": [2.89]}, "guest_hirshfeld_moment_muB": 0.01, "guest_bader_charge_e": 0.91, "largest_move_of_a_sheet_atom_A": 0.33, "cell_moment_muB": {"r²SCAN+rVV10": 1.0, "HSE06+rVV10": 1.0, "rev-vdW-DF2": 1.0, "RPBE": 1.0}, "highest_filled_and_lowest_empty_level_from_the_upper_vacuum_eV": {"r²SCAN+rVV10": [-4.99, -4.59], "HSE06+rVV10": [-5.36, -4.47]}}, "landing_from_below": {"height_A": -2.22, "nearest_neighbours_A": {"S": [2.37, 2.44]}, "guest_hirshfeld_moment_muB": 0.01, "guest_bader_charge_e": 0.91, "largest_move_of_a_sheet_atom_A": 0.34, "cell_moment_muB": {"r²SCAN+rVV10": 1.0, "HSE06+rVV10": 1.0, "rev-vdW-DF2": 1.0, "RPBE": 1.0}, "highest_filled_and_lowest_empty_level_from_the_upper_vacuum_eV": {"r²SCAN+rVV10": [-5.49, -5.11], "HSE06+rVV10": [-5.82, -4.97]}}, "top_of_the_path": {"height_A": -0.75, "nearest_neighbours_A": {"S": [2.2, 2.2, 2.23], "Mo": [2.96, 2.96]}, "guest_hirshfeld_moment_muB": 0.03, "guest_bader_charge_e": 0.86, "largest_move_of_a_sheet_atom_A": 0.45, "cell_moment_muB": {"r²SCAN+rVV10": 1.0, "HSE06+rVV10": 1.0, "rev-vdW-DF2": 1.0, "RPBE": 1.0}, "highest_filled_and_lowest_empty_level_from_the_upper_vacuum_eV": {"r²SCAN+rVV10": [-5.68, -5.32], "HSE06+rVV10": [-5.97, -5.15]}, "energy_of_bending_the_sheet_alone_eV": 0.71}, "path": {"about": "From above to below, in r²SCAN+rVV10, without the finer mesh. Energies count from the landing from above, and the images' include the smearing's entropy.", "steps": [{"minimum_eV": 0.0, "height_A": 2.82, "nearest_neighbours_A": {"S": [2.38, 2.43, 2.44], "Mo": [2.89]}}, {"hop": "climbed", "top_eV": 0.22, "images_height_A": [2.82, 2.88, 2.8, 2.56, 2.22, 1.94, 1.68, 1.16, 0.72], "images_eV": [0.0, 0.13, 0.22, 0.17, 0.07, 0.05, 0.01, 0.01, 0.03], "images_cell_moment_muB": [1.0, 1.0, 1.0, 1.0, 1.0, 1.0, 1.0, 1.0, 1.0]}, {"minimum_eV": 0.03, "height_A": 0.72, "nearest_neighbours_A": {"S": [2.28, 2.52, 2.52], "Mo": [2.9, 2.91]}}, {"hop": "climbed", "top_eV": 0.27, "images_height_A": [0.72, 0.06, -0.75, -1.29, -1.77, -2.22], "images_eV": [0.03, 0.12, 0.27, 0.19, 0.04, -0.04], "images_cell_moment_muB": [1.0, 1.0, 1.0, 1.0, 1.0, 1.0]}, {"minimum_eV": -0.04, "height_A": -2.22, "nearest_neighbours_A": {"S": [2.37, 2.44]}}], "crosses_this_far_from_the_axis_A": 0.2, "higher_paths_tops_eV": [0.35]}, "structures": {"about": "Cartesian positions in Å, from r²SCAN+rVV10, of the guest and of 24 of the sheet's atoms about its way.", "cell": [[14.276, 8.242, 0.0], [-14.276, 8.242, 0.0], [0.0, 0.0, 17.0]], "empty": ["Mo 3.17 0.05 -0.02", "S 4.70 -0.86 1.54", "S 4.72 -0.91 -1.57", "S -3.02 1.74 1.44", "S -3.20 1.85 -1.69", "S 1.18 -0.68 0.83", "Mo -1.60 2.76 -0.19", "S 0.07 1.60 -1.20", "S -1.56 4.50 1.46", "Mo 1.65 2.79 -0.08", "S 3.13 1.86 1.53", "S 3.20 1.80 -1.61", "S 1.57 4.56 1.51", "S 1.64 4.57 -1.62", "Mo -1.59 -2.82 -0.08", "S -0.04 -3.64 1.53", "S 0.04 -3.67 -1.61", "Mo 1.54 -2.77 -0.02", "S 3.09 -3.64 1.54", "S 3.15 -3.63 -1.57", "S -3.16 -3.64 1.51", "S -3.14 -3.70 -1.62", "Mo -3.19 0.00 -0.19", "S -1.35 -0.86 -1.20"], "landing_from_above": ["Li 2.80 -0.13 2.85", "Mo 3.17 0.00 -0.01", "S 4.72 -0.89 1.55", "S 4.71 -0.94 -1.57", "S -3.01 1.75 1.43", "S -3.19 1.84 -1.70", "S 1.26 -0.72 1.15", "Mo -1.58 2.75 -0.20", "S 0.07 1.64 -1.34", "S -1.55 4.50 1.44", "Mo 1.58 2.80 -0.14", "S 3.08 1.88 1.51", "S 3.18 1.77 -1.60", "S 1.54 4.56 1.48", "S 1.63 4.59 -1.65", "Mo -1.59 -2.81 -0.06", "S -0.05 -3.65 1.55", "S 0.05 -3.65 -1.59", "Mo 1.54 -2.74 0.01", "S 3.09 -3.65 1.55", "S 3.14 -3.61 -1.56", "S -3.17 -3.64 1.52", "S -3.13 -3.69 -1.61", "Mo -3.17 0.01 -0.18", "S -1.27 -0.83 -1.11"], "landing_from_below": ["Li 0.77 -0.60 -2.07", "Mo 3.15 0.02 0.02", "S 4.71 -0.86 1.56", "S 4.71 -0.93 -1.55", "S -3.02 1.72 1.43", "S -3.21 1.86 -1.71", "S 1.21 -0.72 1.04", "Mo -1.61 2.75 -0.19", "S 0.07 1.55 -1.14", "S -1.56 4.49 1.46", "Mo 1.65 2.78 -0.05", "S 3.13 1.86 1.56", "S 3.18 1.76 -1.59", "S 1.56 4.57 1.52", "S 1.63 4.56 -1.61", "Mo -1.64 -2.79 -0.15", "S -0.09 -3.59 1.50", "S 0.09 -3.59 -1.60", "Mo 1.63 -2.72 0.04", "S 3.14 -3.66 1.58", "S 3.19 -3.62 -1.55", "S -3.17 -3.62 1.48", "S -3.18 -3.72 -1.66", "Mo -3.19 0.01 -0.22", "S -1.51 -0.93 -1.49"], "top_of_the_path": ["Li 0.34 -0.19 -0.67", "Mo 3.20 -0.02 0.04", "S 4.75 -0.87 1.60", "S 4.73 -0.95 -1.54", "S -3.00 1.73 1.41", "S -3.23 1.87 -1.73", "S 1.34 -0.78 1.24", "Mo -1.61 2.77 -0.24", "S 0.05 1.81 -1.52", "S -1.56 4.49 1.44", "Mo 1.61 2.80 -0.14", "S 3.09 1.87 1.52", "S 3.20 1.74 -1.59", "S 1.55 4.55 1.49", "S 1.65 4.60 -1.65", "Mo -1.62 -2.80 -0.14", "S -0.08 -3.61 1.52", "S 0.09 -3.63 -1.59", "Mo 1.62 -2.77 0.04", "S 3.13 -3.67 1.60", "S 3.18 -3.62 -1.54", "S -3.16 -3.62 1.49", "S -3.16 -3.73 -1.65", "Mo -3.21 0.01 -0.24", "S -1.54 -0.95 -1.52"]}, "run_times": ["relaxation with r²SCAN+rVV10 in our DFT code (3 atoms): 6 s on 8 vCPUs (AMD EPYC).", "starting structures, relaxed by the learned potential PET-MAD-S 1.6 (77 atoms): 66 s on 4 vCPUs (AMD EPYC).", "r²SCAN+rVV10 relaxations in our DFT code, with searches for lower electronic states, 40 runs (77 to 78 atoms): 94 to 564 s each on 16 vCPUs (AMD EPYC, Intel Xeon).", "a search for resting places and paths, by the learned potential PET-MAD-S 1.6 (78 atoms): 567 s on 8 vCPUs (AMD EPYC).", "r²SCAN+rVV10 climbing elastic band in our DFT code, with a search for lower electronic states at its top, 5 runs (78 atoms): 858 to 1,429 s each on 16 vCPUs (AMD EPYC).", "single points in our DFT code, with searches for lower electronic states, by r²SCAN+rVV10, rev-vdW-DF2, RPBE, 8 runs (1 to 78 atoms): 48 to 987 s each on 16 vCPUs (AMD EPYC, Intel Xeon 6975P-C).", "HSE06+rVV10 single point in our DFT code, started from r²SCAN+rVV10's, with searches for lower electronic states, 5 runs (1 to 78 atoms): 12 to 142 s each on one H200.", "single points in our DFT code, with searches for lower electronic states, by r²SCAN+rVV10 (77 atoms): 434 s on 16 vCPUs (AMD EPYC).", "r²SCAN+rVV10 relaxation of the solid metal in our DFT code (1 atoms): 15 s on 8 vCPUs (AMD EPYC)."]}